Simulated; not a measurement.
{"formula": "Ru2Ir3", "space_group": "P2_1/m", "property": "plasma frequency and Fermi velocity", "method": {"name": "r²SCAN", "program": "The DFT code and BoltzTraP2 26.3.1", "known_error": "In our tests on 28 metals, its plasma frequencies missed the measured ones by 13% in the median and were mostly too high, most of all in the magnets Fe and FeSn, at 1.7 and 2.6 times the measured."}, "notes": ["The sums over the Fermi surface are at 300 K, without spin–orbit coupling. The plasma frequency is Drude's, unscreened. All electrons are taken to have one mean free path λ, which isn't calculated. Correlations that make electrons heavier are left out."], "caution": "Some of these results are doubtful; see the notes after them.", "values": {"plasma_frequency_eV": 7.24, "rms_fermi_velocity_1e5_m_per_s": 5.44, "resistivity_times_mean_free_path_1e-16_ohm_m2": 5.55, "lowest_plasma_frequency_eV": 6.87, "highest_plasma_frequency_eV": 7.72, "resistivity_times_mean_free_path_along_best_axis_1e-16_ohm_m2": 4.41, "resistivity_times_mean_free_path_along_worst_axis_1e-16_ohm_m2": 6.52}, "structure": {"cell": {"a": 4.72, "b": 4.329, "c": 7.217, "beta": 109.13}, "sites": [["Ru", "2e", 0.1655, 0.25, 0.5002], ["Ru", "2e", 0.7654, 0.25, 0.6966], ["Ir", "2e", 0.3661, 0.25, 0.8973], ["Ir", "2e", 0.5672, 0.25, 0.3038], ["Ir", "2e", 0.9687, 0.25, 0.1016]], "relaxed_in": "r²SCAN", "starting_structure": "a calculated one from the Alexandria database"}, "ground_state": {"method": "r²SCAN", "program": "dft", "energy_above_hull_meV_per_atom": 29, "magnetic_order": "none"}, "notes_on_the_results": {"notes": ["The plasma frequency is 7.72 eV along b, 7.11 at 8° from a and 6.87 at 8° from the normal to the ab plane, with a root mean square of 7.24. On their own k-mesh, these sums have 0.95 states per eV and atom at the Fermi level.", "The resistivity times λ is 4.41 × 10⁻¹⁶ Ω m² along b, 6.24 at 5° from the normal to the bc plane and 6.52 at 5° from c, with a harmonic mean of 5.55.", "A check of the slopes at some points suggests that the interpolation makes the plasma frequency about 4% too low.", "The remaining notes are on the crystal's structure and ground state.", "Another structure of this formula, one from Alexandria in space group C2/c, lies 12 meV per atom below the crystal."]}, "run_times": {"this_property": ["r²SCAN single point with band energies, 19 runs (10 atoms, 324 k-points): from 15 s (bands at 1,033 k-points) to 54 s (bands at 1,032 k-points) on 16 vCPUs, summing to 9.8 min.", "BoltzTraP2, band interpolation and Boltzmann transport, 4 runs (10 atoms): from 7 s (9 bands, 162 irreducible k-points) to 60 s (11 bands, 2,962 irreducible k-points) on 4 vCPUs (AMD EPYC), summing to 94 s.", "BoltzTraP2, band interpolation and Boltzmann transport (10 atoms, 11 bands, 8,262 irreducible k-points): 2.7 min on 32 vCPUs (AMD EPYC).", "Together these used 4.2 vCPU-hours."]}}